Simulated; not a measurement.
{"formula": "Ra2UTiO6", "space_group": "I4/mmm", "property": "electric field gradients and quadrupole couplings", "method": {"name": "r²SCAN+U (U = 1 eV on uranium and 1.4 eV on Ti)", "program": "dft", "known_error": "In our tests on 74 crystals, none a known magnet or with a U, 83 quadrupole couplings lay typically 10% from the measured ones, but small ones can be far off, and in four salts with nearly degenerate d orbitals Fe's Mössbauer splittings were mostly 1.6 to 3 times too large."}, "notes": ["The gradients are for atoms at rest. Vzz is the tensor's principal value of largest size. A coupling is the size of eQVzz/h, for the isotope's tabulated quadrupole moment Q (Stone, IAEA, INDC(NDS)-0833, 2021). A site's number counts its element's sites in the structure's order.", "Spin–orbit coupling is left out, which can move the gradients at and beside U. In our tests it moved some heavy elements' by next to nothing, and Bi's in Bi₂Se₃ by over half.", "We haven't compared a gradient at Ra with measurement, so the known error doesn't cover it.", "The remaining notes are on the crystal's structure and ground state.", "Nearly all the compounds of Ra from which the hull is built are copies of like elements' compounds, so a missing competing phase is likelier than usual.", "The ground state's moments on uranium are the spins alone, without the orbital moments that spin–orbit coupling brings. The real moments on uranium, and their order, may be quite different, or they may vanish.", "In our tests on oxides, the gap in r²SCAN with a U missed measured ones by 0.5 eV on average, and was about as often too wide as too narrow.", "With spin–orbit coupling a gap in r²SCAN+U is usually too narrow, so it needn't be nearer the real one than the gap without.", "r²SCAN+U can choose the wrong magnetic order, or give one to a crystal that really has none."], "caution": "Some of these results are doubtful; see the notes after them.", "values": {"sites": {"Ra": {"Vzz_1e21_V_per_m2": -1.31, "asymmetry": 0.05}, "U": {"Vzz_1e21_V_per_m2": null}, "Ti": {"Vzz_1e21_V_per_m2": 2.95, "asymmetry": 0.02, "Vzz_axis": "along c (towards a neighbouring O)", "isotope": "49Ti", "quadrupole_coupling_size_MHz": 17.6, "highest_NQR_line_MHz": 3.78}, "O1": {"Vzz_1e21_V_per_m2": 0.54, "asymmetry": 0.01, "isotope": "17O", "quadrupole_coupling_size_MHz": 0.334, "highest_NQR_line_MHz": 0.1}, "O2": {"Vzz_1e21_V_per_m2": 1.2, "asymmetry": 0.83, "isotope": "17O", "quadrupole_coupling_size_MHz": 0.745, "highest_NQR_line_MHz": 0.203}}}, "structure": {"cell": {"a": 6.063, "c": 8.434}, "sites": [["Ra", "4d", 0, 0.5, 0.25], ["U", "2a", 0, 0, 0], ["Ti", "2b", 0, 0, 0.5], ["O", "4e", 0, 0, 0.2624], ["O", "8h", 0.2498, 0.2498, 0]], "relaxed_in": "r²SCAN+U (U = 1 eV on uranium and 1.4 eV on Ti)", "starting_structure": "a guess, made by putting other elements into another crystal's structure, with its cell estimated from like compounds, by learned potentials and a fit to DFT's volumes"}, "ground_state": {"method": "r²SCAN+U", "program": "dft", "energy_above_hull_meV_per_atom": 0, "magnetic_order": "antiferromagnetic"}, "notes_on_the_results": {"notes": ["In 10²¹ V/m², Vzz comes out as +9.45 (asymmetry 0.02) at U. That isn't given as a value, since the f shell may be partly filled, and this calculation can't be relied on for which of its orbitals are filled.", "The gradients are those of the magnetic state, whose order, uneven filling of the orbitals or slight distortion can give a site a gradient or an asymmetry that the structure's symmetry forbids. Where it makes a site's atoms differ, the largest is given. Vzz runs from +1.14 to +1.20 at O2. An NQR line leaves out the hyperfine field of that order, which would split it.", "Where the asymmetry is near 1, Vzz's sign and axis say little.", "The remaining notes are on the crystal's structure and ground state.", "The crystal's relaxation began in space group Fm-3m with 10 atoms in the primitive cell, and didn't keep that symmetry.", "The electrons with a U may settle in several states, and this is the lowest that a search found in this cell. An order of f orbitals can distort a crystal far more here than it really does."]}, "run_times": {"this_property": ["r²SCAN+U single point with electric field gradients (20 atoms, 108 k-points, spin-polarised): 25 s on 16 vCPUs (Intel Xeon)."]}}